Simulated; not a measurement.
{"formula": "C15H10Cl2N2O2", "space_group": "P-1", "property": "electric field gradients and quadrupole couplings", "method": {"name": "r²SCAN+rVV10", "program": "dft", "known_error": "In our tests on 74 crystals, 83 quadrupole couplings of various elements lay typically 10% from the measured ones, and within 25% four times in five, though small ones can be far off."}, "notes": ["The gradients are for atoms at rest. Vzz is the tensor's principal value of largest size. A coupling is the size of eQVzz/h, for the isotope's tabulated quadrupole moment Q (Stone, IAEA, INDC(NDS)-0833, 2021). A site's number counts its element's sites in the structure's order.", "Our tests had no ²H, and no ¹⁴N in a molecule. Where water or a CH₃, NH₃ or NH₄ group turns, a measured coupling is an average, and can be far smaller.", "The remaining notes are on the crystal's structure and ground state.", "In a crystal of molecules, the gap in r²SCAN+rVV10 was typically 35 to 45% narrower than by G₀W₀ in our tests."], "caution": "Some of these results are doubtful; see the notes after them.", "structure": {"cell": {"a": 6.258, "b": 6.912, "c": 16.387, "alpha": 81.94, "beta": 84.55, "gamma": 73.59}, "sites": [["C", "2i", 0.0045, 0.3635, 0.4223], ["C", "2i", 0.0628, 0.7615, 0.9064], ["C", "2i", 0.0978, 0.4718, 0.2796], ["C", "2i", 0.1198, 0.4112, 0.7288], ["C", "2i", 0.1143, 0.8967, 0.761], ["C", "2i", 0.1196, 0.7165, 0.9879], ["C", "2i", 0.1595, 0.3581, 0.3552], ["C", "2i", 0.1834, 0.0045, 0.611], ["C", "2i", 0.1996, 0.837, 0.8452], ["C", "2i", 0.2133, 0.5172, 0.5858], ["C", "2i", 0.2746, 0.4066, 0.6614], ["C", "2i", 0.2696, 0.8928, 0.6877], ["C", "2i", 0.3165, 0.7493, 0.0081], ["C", "2i", 0.398, 0.8664, 0.8668], ["C", "2i", 0.456, 0.8229, 0.9484], ["H", "2i", 0.0129, 0.6589, 0.0355], ["H", "2i", 0.0067, 0.0936, 0.6145], ["H", "2i", 0.0555, 0.2725, 0.4801], ["H", "2i", 0.0902, 0.2605, 0.1116], ["H", "2i", 0.171, 0.3234, 0.7873], ["H", "2i", 0.2199, 0.4658, 0.2281], ["H", "2i", 0.3342, 0.5121, 0.5338], ["H", "2i", 0.4212, 0.1528, 0.4218], ["H", "2i", 0.3934, 0.1507, 0.0339], ["H", "2i", 0.5066, 0.9268, 0.821], ["O", "2i", 0.0881, 0.0496, 0.2472], ["O", "2i", 0.2975, 0.0045, 0.5454], ["N", "2i", 0.3773, 0.2359, 0.3657], ["N", "2i", 0.4776, 0.7791, 0.6962], ["Cl", "2i", 0.3873, 0.703, 0.11], ["Cl", "2i", 0.4538, 0.7393, 0.3262]], "relaxed_in": "r²SCAN+rVV10", "starting_structure": "a measured one from the Crystallography Open Database"}, "values": {"sites": {"C1": {"Vzz_1e21_V_per_m2": 2.73, "asymmetry": 0.19}, "C2": {"Vzz_1e21_V_per_m2": 3.29, "asymmetry": 0.0}, "C3": {"Vzz_1e21_V_per_m2": 2.81, "asymmetry": 0.27}, "C4": {"Vzz_1e21_V_per_m2": 2.51, "asymmetry": 0.26}, "C5": {"Vzz_1e21_V_per_m2": 4.3, "asymmetry": 0.1}, "C6": {"Vzz_1e21_V_per_m2": 2.36, "asymmetry": 0.29}, "C7": {"Vzz_1e21_V_per_m2": -2.9, "asymmetry": 0.04}, "C8": {"Vzz_1e21_V_per_m2": 4.79, "asymmetry": 0.32}, "C9": {"Vzz_1e21_V_per_m2": 2.32, "asymmetry": 0.37}, "C10": {"Vzz_1e21_V_per_m2": 2.29, "asymmetry": 0.19}, "C11": {"Vzz_1e21_V_per_m2": -3.35, "asymmetry": 0.6}, "C12": {"Vzz_1e21_V_per_m2": -1.18, "asymmetry": 0.36}, "C13": {"Vzz_1e21_V_per_m2": -3.69, "asymmetry": 0.46}, "C14": {"Vzz_1e21_V_per_m2": 3.49, "asymmetry": 0.12}, "C15": {"Vzz_1e21_V_per_m2": 2.42, "asymmetry": 0.28}, "H1": {"Vzz_1e21_V_per_m2": 2.87, "asymmetry": 0.07, "isotope": "2H", "quadrupole_coupling_size_MHz": 0.199, "highest_NQR_line_MHz": 0.152}, "H2": {"Vzz_1e21_V_per_m2": 2.49, "asymmetry": 0.04, "isotope": "2H", "quadrupole_coupling_size_MHz": 0.172, "highest_NQR_line_MHz": 0.131}, "H3": {"Vzz_1e21_V_per_m2": 2.82, "asymmetry": 0.07, "isotope": "2H", "quadrupole_coupling_size_MHz": 0.195, "highest_NQR_line_MHz": 0.15}, "H4": {"Vzz_1e21_V_per_m2": 2.86, "asymmetry": 0.05, "isotope": "2H", "quadrupole_coupling_size_MHz": 0.198, "highest_NQR_line_MHz": 0.151}, "H5": {"Vzz_1e21_V_per_m2": 2.87, "asymmetry": 0.07, "isotope": "2H", "quadrupole_coupling_size_MHz": 0.198, "highest_NQR_line_MHz": 0.152}, "H6": {"Vzz_1e21_V_per_m2": 2.87, "asymmetry": 0.05, "isotope": "2H", "quadrupole_coupling_size_MHz": 0.199, "highest_NQR_line_MHz": 0.151}, "H7": {"Vzz_1e21_V_per_m2": 2.93, "asymmetry": 0.07, "isotope": "2H", "quadrupole_coupling_size_MHz": 0.203, "highest_NQR_line_MHz": 0.155}, "H8": {"Vzz_1e21_V_per_m2": 2.83, "asymmetry": 0.16, "isotope": "2H", "quadrupole_coupling_size_MHz": 0.195, "highest_NQR_line_MHz": 0.154}, "H9": {"Vzz_1e21_V_per_m2": 2.89, "asymmetry": 0.06, "isotope": "2H", "quadrupole_coupling_size_MHz": 0.2, "highest_NQR_line_MHz": 0.153}, "H10": {"Vzz_1e21_V_per_m2": 2.78, "asymmetry": 0.06, "isotope": "2H", "quadrupole_coupling_size_MHz": 0.192, "highest_NQR_line_MHz": 0.147}, "O1": {"Vzz_1e21_V_per_m2": -17.4, "asymmetry": 0.16, "isotope": "17O", "quadrupole_coupling_size_MHz": 10.8, "highest_NQR_line_MHz": 3.22}, "O2": {"Vzz_1e21_V_per_m2": -17.3, "asymmetry": 0.18, "isotope": "17O", "quadrupole_coupling_size_MHz": 10.7, "highest_NQR_line_MHz": 3.19}, "N1": {"Vzz_1e21_V_per_m2": -5.27, "asymmetry": 0.98, "isotope": "14N", "quadrupole_coupling_size_MHz": 2.6, "highest_NQR_line_MHz": 2.59}, "N2": {"Vzz_1e21_V_per_m2": -12.7, "asymmetry": 0.11, "isotope": "14N", "quadrupole_coupling_size_MHz": 6.26, "highest_NQR_line_MHz": 4.87}, "Cl1": {"Vzz_1e21_V_per_m2": 34.9, "asymmetry": 0.12, "Vzz_axis": "towards a neighbouring C", "isotope": "35Cl", "quadrupole_coupling_size_MHz": 68.9, "highest_NQR_line_MHz": 34.5}, "Cl2": {"Vzz_1e21_V_per_m2": 34.9, "asymmetry": 0.12, "Vzz_axis": "towards a neighbouring C", "isotope": "35Cl", "quadrupole_coupling_size_MHz": 69.0, "highest_NQR_line_MHz": 34.6}}}, "ground_state": {"method": "r²SCAN+rVV10", "program": "dft", "energy_above_hull_meV_per_atom": 356, "magnetic_order": "none"}, "notes_on_the_results": {"notes": ["By Löwdin's projections, Cl1's p orbital along the axis of Vzz holds 1.27 electrons, and the two across it 1.93 each on average; Cl2's p orbital along the axis of Vzz holds 1.26 electrons, and the two across it 1.93 each on average. These counts move charge from anions to cations, so they compare only between sites with like neighbours, and to about 0.03 electron. In our tests such counts followed large changes of a gradient, but not always those of about 10%.", "Where the asymmetry is near 1, Vzz's sign and axis say little.", "The remaining notes are on the crystal's structure and ground state.", "Its volume ends 7% smaller than in the measured structure from which it began. The calculation leaves out thermal and zero-point expansion."]}, "run_times": {"this_property": ["r²SCAN+rVV10 single point with electric field gradients (62 atoms, 60 k-points): 51 s on 16 vCPUs (Intel Xeon).", "r²SCAN+rVV10 single point (62 atoms, 60 k-points): 82 s on 16 vCPUs (Intel Xeon).", "Together these used 35 vCPU-minutes."]}}